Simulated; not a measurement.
{"formula": "C5H11NO2", "space_group": "P2_1/c", "property": "orbital make-up of the electronic states", "method": {"name": "r²SCAN+rVV10, with Löwdin's projections of the states", "program": "our DFT code", "known_error": "In our tests on 61 crystals, our DFT code and VASP agreed within 0.05 eV on a centre and 1 point on a share nine times in ten, but another choice of orbitals often changes a share by 10 to 60% of itself, and typically moves a centre by 0.1 eV, or by 0.3 for an early metal's d and 0.7 for a metal's p."}, "notes": ["Our DFT code projects the states on free atoms' orbitals, made orthogonal by Löwdin's method, and our own script averages over energy, so counts and shares are approximate.", "A shell's centre is the mean energy of the middle 80% of its filled states, over all its element's atoms, and its marks are the means around their 10% and 90% points. Its count includes its share of the bonds, so a formally empty shell has one too.", "Energies are from the valence-band top, and states are counted down to −12 eV. A shell may have gaps between its marks, so its centre is a mean and needn't be a level. Weight in a distant band can pull a mark far out, and the centre too.", "The shares of the highest filled and the lowest empty state are means over any states that are degenerate with them. Those within 0.3 eV can differ, since a flatter band nearby can outweigh that state.", "The rest of the states lies in shells that aren't named, such as most elements' outer s, or in no orbital, as between the atoms.", "The remaining notes are on the crystal's structure and ground state.", "In a crystal of molecules, the gap in r²SCAN+rVV10 was typically 35 to 45% narrower than by G₀W₀ in our tests."], "caution": "Some of these results are doubtful; see the notes after them.", "values": {"filled_shells": {"C 2p": {"electrons_per_atom": 2.8, "centre_eV": -3.8, "lower_mark_eV": -8.0, "upper_mark_eV": -1.6}, "H 1s": {"electrons_per_atom": 0.7, "centre_eV": -4.93, "lower_mark_eV": -11.2, "upper_mark_eV": -2.0}, "O 2p": {"electrons_per_atom": 4.6, "centre_eV": -2.84, "lower_mark_eV": -7.7, "upper_mark_eV": -0.2}, "N 2p": {"electrons_per_atom": 4.2, "centre_eV": -4.3, "lower_mark_eV": -8.5, "upper_mark_eV": -0.1}}, "shares_within_0.3_eV_of_the_valence_band_top_percent": {"O 2p": 51, "N 2p": 39, "C 2p": 7, "H 1s": 2, "the rest": 2}, "shares_within_0.3_eV_of_the_conduction_band_bottom_percent": {"C 2p": 37, "O 2p": 17, "H 1s": 15, "N 2p": 8, "the rest": 24}, "shares_of_the_highest_filled_state_percent": {"N 2p": 53, "O 2p": 37, "C 2p": 6, "H 1s": 2, "the rest": 2}, "shares_of_the_lowest_empty_state_percent": {"H 1s": 32, "C 2p": 20, "O 2p": 8, "N 2p": 4, "the rest": 37}}, "structure": {"cell": {"a": 5.168, "b": 9.238, "c": 13.07, "beta": 99.34}, "sites": [["C", "4e", 0.0138, 0.0791, 0.3544], ["C", "4e", 0.03, 0.6738, 0.4173], ["C", "4e", 0.166, 0.6262, 0.3283], ["C", "4e", 0.2964, 0.4796, 0.3499], ["C", "4e", 0.354, 0.757, 0.8044], ["H", "4e", 0.064, 0.2213, 0.5995], ["H", "4e", 0.1187, 0.0952, 0.0695], ["H", "4e", 0.1738, 0.684, 0.488], ["H", "4e", 0.1555, 0.1009, 0.8677], ["H", "4e", 0.2441, 0.6624, 0.7714], ["H", "4e", 0.2329, 0.0342, 0.4931], ["H", "4e", 0.4125, 0.0815, 0.3947], ["H", "4e", 0.383, 0.0572, 0.7841], ["H", "4e", 0.4814, 0.7056, 0.2514], ["H", "4e", 0.452, 0.4885, 0.4169], ["H", "4e", 0.4767, 0.7233, 0.8764], ["O", "4e", 0.0547, 0.1121, 0.2585], ["O", "4e", 0.203, 0.5548, 0.121], ["N", "4e", 0.2397, 0.0765, 0.4216]], "relaxed_in": "r²SCAN+rVV10", "starting_structure": "a measured one from the Crystallography Open Database"}, "ground_state": {"method": "r²SCAN+rVV10", "program": "our DFT code", "energy_above_hull_meV_per_atom": 80, "magnetic_order": "none"}, "notes_on_the_results": {"notes": ["What a shell has below the lowest energy that is counted, as in the 2s bands of N, O and F, is left out, so its count can be short. That limit may run through a band here, so the marks and centres of H 1s may depend on it.", "The remaining notes are on the crystal's structure and ground state.", "Its volume ends 8% smaller and its cell's b ends 7% shorter than in the measured structure from which it began. The calculation leaves out thermal and zero-point expansion.", "Another structure of this formula, a measured one (COD 2005161) in space group P-1, made of separate C₅H₁₁O₂N molecules whose atoms are bonded differently, lies 15 meV per atom below the crystal."]}, "run_times": {"this_property": ["Our DFT code, r²SCAN+rVV10 single point with density of states (76 atoms, 45 k-points, 330-point k-mesh for the density of states): 2.8 min on 16 vCPUs (Intel Xeon)."]}}